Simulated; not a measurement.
{"formula": "La2MoO5", "space_group": "I4/m", "property": "surface energy and band edges", "of": {"face": "(1 0 1)", "termination": "O, with La at 0.31 Å beneath it as cut"}, "method": {"name": "r²SCAN+U (U = 2.7 eV on Mo) on a slab, with HSE06 for the band edges that are marked so", "program": "dft", "known_error": "Magnets with a gap are untested, and on ten faces of other crystals ionisation energies were on average 0.8 eV too low in r²SCAN and 0.4 eV off in HSE06, and up to 1.7 and 1.1 too low. No slab in those tests had a U."}, "notes": ["The slab was started in the crystal's magnetic order, and no other was tried at the face.", "The band edges are the crystal's own, and leave out the face's states in the gap.", "The moments are sizes, for each element's outermost atoms, however deep those lie. Each is within a sphere whose radius is about 0.4 of its atom's shortest bond, so a change in that bond at the face changes the value by that alone.", "The cut breaks 20.7 La–O (2.42 to 2.60 Å) bonds per nm², for the two new faces together.", "With a U, the d or f electrons at a face may have several states, and no other was sought.", "The slab is bare and stoichiometric. A learned potential (PET-OMat) chose its cut and starting positions, from which r²SCAN+U relaxed it, with its middle held. A reconstruction may have been missed.", "The remaining notes are on the crystal's structure and ground state.", "The gap in r²SCAN+U may be too narrow, but a U on Mo or W can also open a gap in a crystal that is really a metal.", "r²SCAN+U can choose the wrong magnetic order, or give one to a crystal that really has none.", "A U can give moments to a compound with one d electron that really has none, as it does the metal SrVO₃, and VO₂, whose ions really pair."], "caution": "Some of these results are doubtful; see the notes after them.", "values": {"surface_energy_J_per_m2": 0.79, "ionisation_energy_eV": 4.17, "electron_affinity_eV": 2.78, "ionisation_energy_hse06_eV": 4.41, "electron_affinity_hse06_eV": 2.77, "gap_at_face_eV": 1.08, "filled_surface_states_above_valence_top_eV": 0.32, "tensile_surface_stress_averaged_over_directions_N_per_m": 0.8, "outer_atoms_move_out_from_slab_middle_A": {"O": 0.25}, "moment_within_spheres_of_topmost_atoms_μB": {"Mo": 0.25}, "their_moment_within_spheres_in_the_crystal_μB": {"Mo": 0.38}}, "structure": {"cell": {"a": 8.944, "c": 6.094}, "sites": [["La", "8h", 0.109, 0.321, 0], ["Mo", "4e", 0, 0, 0.2985], ["O", "4d", 0, 0.5, 0.25], ["O", "16i", 0.0936, 0.8122, 0.2342]], "relaxed_in": "r²SCAN+U (U = 2.7 eV on Mo)", "starting_structure": "a calculated one from the Open Quantum Materials Database", "slab": {"atoms": 96, "thickness_A": 30.2, "surface_cell": {"a": 7.02, "b": 7.02, "gamma": 100.9}}}, "ground_state": {"method": "r²SCAN+U", "program": "dft", "energy_above_hull_meV_per_atom": 97, "magnetic_order": "antiferromagnetic"}, "notes_on_the_results": {"notes": ["Those differ slightly, which adds to the error of any difference between the runs, and can by itself fail a check.", "Relaxing moves O atoms by up to 1.7 Å, so the values are of a face that has rearranged, and may no longer end as it was cut.", "Another cut of this face gives 0.73 J/m².", "The remaining notes are on the crystal's structure and ground state.", "A U works against bonds between atoms of Mo or W, and favours moments in their place: in our tests with r²SCAN, it removed the pairs of MoO₂'s measured structure, and took the real La₂Mo₂O₇ from 9 to 67 meV per atom above the hull. This crystal has such bonds, so its energy above the hull is probably too high. Here such atoms have moments and lie near enough to bond, so those moments, the structure and any gap may be false."]}, "run_times": {"this_property": ["The learned potential PET-OMat, first guess at the structure, which DFT may not use (32 atoms): 9 s on 4 vCPUs (AMD EPYC).", "The learned potential PET-OMat, screening and relaxations of candidate slabs, 5 runs: from 9 s (at most 96 atoms) to 8.1 min (at most 200 atoms, 5 faces) on 16 vCPUs (AMD EPYC), summing to 21 min.", "r²SCAN+U relaxation in a fixed cell, 8 runs (spin-polarised, cell with vacuum): from 2.2 min (64 atoms, 6 k-points, 10 steps) to 5.7 min (96 atoms, 9 k-points, 9 steps) on 16 vCPUs (AMD EPYC), summing to 31 min.", "r²SCAN+U single point, 15 runs (spin-polarised): from 13 s (32 atoms, 3×3×3 k-mesh) to 4.4 min (96 atoms, 12 k-points, cell with vacuum) on 16 vCPUs (AMD EPYC), summing to 21 min.", "r²SCAN+U single point with band energies, 5 runs (spin-polarised): from 14 s (32 atoms, 18 k-points, bands at 1 k-point) to 9.9 min (96 atoms, 12 k-points, bands at 17 k-points, cell with vacuum) on 16 vCPUs (AMD EPYC), summing to 25 min.", "HSE06 single point with band energies (32 atoms, 18 k-points, bands at 6 k-points, spin-polarised): 98 s on 16 vCPUs (AMD EPYC).", "PBEsol+U single point (32 atoms, 6 k-points, spin-polarised): 15 s on 4 vCPUs (AMD EPYC).", "HSE06 single point (32 atoms, 18 k-points, spin-polarised): 13 min on 16 vCPUs (AMD EPYC).", "HSE06 single point, 4 runs (64 atoms, spin-polarised, cell with vacuum): from 3.4 min (4 k-points) to 10 min (6 k-points) on 16 vCPUs (AMD EPYC), summing to 21 min.", "r²SCAN+U relaxation in a fixed cell (64 atoms, 6 k-points, spin-polarised, cell with vacuum, 9 steps): 42 min on 16 vCPUs (AMD EPYC).", "r²SCAN+U relaxation in a fixed cell, with its SCF unconverged (192 atoms, 2 k-points, spin-polarised, cell with vacuum): 42 min on 32 vCPUs (Intel Xeon).", "r²SCAN+U relaxation in a fixed cell, out of memory, 2 runs (192 atoms, 2 k-points, spin-polarised, cell with vacuum): 40 to 57 s each on 32 vCPUs (AMD EPYC).", "Together these used 70 vCPU-hours.", "These runs were for 5 cuts of its faces together."]}}